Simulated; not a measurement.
{"material": "amorphous Mg₀.₆Al₀.₄O₀.₇₃N₀.₃₁ on GaN", "family": "amorphous insulators on GaN and silicon carbide", "design": {"channel": "GaN", "host": "Mg", "guest": "Al", "share": 0.4, "nitrogen": 0.3}, "what": "one cell of amorphous Mg₀.₆Al₀.₄O₀.₇₃N₀.₃₁", "formula": "Al26Mg39N20O48", "method": "Quenched from the melt with the learned potential PET-MAD, which also gave the vibrations, and relaxed with its cell in r²SCAN (our DFT code). The gap with vibrations is from one snapshot, so its difference from the gap at rest is noisy. A gap is at Γ. It passes over one filled level for every 20 anions, and up to as many empty ones that are spread over fewer than ten atoms. The optical permittivity is from r²SCAN in VASP.", "check_against_measurements": {"summary": "Barriers for holes were compared with 18 photoemission values from three groups, mostly of simple oxides on GaN. A change of insulator within one group's values was 0.63 eV off, against 1.03 eV for predicting no change, but among the metal oxides alone it was hardly better than predicting no change. Barriers for electrons failed the same check (1.6 eV off, no better than no change), and oxynitrides, the interface's own dipole and the other properties are unchecked.", "properties": {"barrier for holes": {"bar": "missed, with an error in a change of 0.63 eV, where 0.5 was allowed and predicting no change gives 1.03", "least_change_taken_as_resolved": "0.65 eV"}}, "failed": {"barrier for electrons": "an error in a change of 1.63 eV, against a bar of 0.50 and 1.60 for predicting no change"}}, "known_limit": "Against 12 measured cases on GaN and SiC, ten of this method's conduction edges were within about 0.8 eV, as often high as low. MgO's was about 3 eV too low, and that of an oxide of Al and Ti 1.5 eV too high. So a change in the barrier for electrons between insulators was no better than predicting none.", "caveats": ["By our own rule, a cell is partly crystallised if its cations' strongest Bragg peak is over half a perfect crystal's. Glassy ones have 0.15 to 0.4 of it, and some lie between.", "The hybrid's gaps of these glasses can miss those of real films by about 2 eV either way. Silica's is 9.9 eV against a measured 8.9 (Afanas'ev and Stesmans, 2000), and MgO's barriers on GaN are 2.3 eV for holes and 0.1 for electrons, against a measured 1.2 and 2.8 (Supardan and colleagues, 2019)."], "quench_ps": 13.8, "partly_crystallised": false, "density_g_cm3": 2.84, "optical_permittivity_zz": 3.273, "gap_ev": {"r2scan": 2.591, "hse06": 3.362, "dielectric_dependent_pbe0": 4.535, "dielectric_dependent_pbe0_with_vibrations": 4.522}, "cations": {"Al": {"anions_around": 4.038, "median_bond_angstrom": 1.82}, "Mg": {"anions_around": 4.308, "median_bond_angstrom": 2.057}}, "largest_force_left_ev_angstrom": 0.022, "structure_from_learned_potential": {"lattice_angstrom": [[11.648, 0.0, 0.0], [0.0, 11.648, 0.0], [0.0, 0.0, 11.648]], "sites_fractional": [["Mg", 0.7291, 0.2166, 0.2301], ["O", 0.9763, 0.475, 0.6397], ["Al", 0.6267, 0.9654, 0.1712], ["O", 0.6721, 0.5743, 0.5269], ["O", 0.9359, 0.2566, 0.6483], ["O", 0.4159, 0.9765, 0.3997], ["Al", 0.9723, 0.111, 0.6513], ["O", 0.731, 0.3458, 0.08], ["O", 0.7545, 0.183, 0.4124], ["Al", 0.6979, 0.3855, 0.7583], ["Mg", 0.7217, 0.7498, 0.5149], ["O", 0.6942, 0.9058, 0.0495], ["Al", 0.6267, 0.3067, 0.9675], ["Mg", 0.015, 0.9444, 0.4388], ["Mg", 0.4817, 0.3094, 0.6711], ["Al", 0.2114, 0.6366, 0.5194], ["Al", 0.9962, 0.3544, 0.5487], ["Mg", 0.1186, 0.4426, 0.3752], ["O", 0.0275, 0.1061, 0.4962], ["Mg", 0.7126, 0.1814, 0.6598], ["N", 0.669, 0.2409, 0.828], ["Al", 0.0964, 0.9292, 0.7319], ["Al", 0.0492, 0.0438, 0.9153], ["Al", 0.8501, 0.422, 0.9814], ["Al", 0.5262, 0.5344, 0.8708], ["N", 0.1036, 0.6604, 0.0794], ["N", 0.9918, 0.8913, 0.6173], ["Al", 0.3726, 0.9275, 0.1137], ["Mg", 0.1596, 0.0448, 0.187], ["N", 0.9806, 0.9895, 0.2626], ["O", 0.3202, 0.3046, 0.7093], ["Al", 0.1716, 0.1767, 0.4712], ["O", 0.697, 0.9034, 0.5863], ["O", 0.2571, 0.5316, 0.4203], ["O", 0.8936, 0.0323, 0.9662], ["N", 0.6753, 0.9437, 0.3232], ["N", 0.5643, 0.1099, 0.5937], ["Mg", 0.926, 0.1737, 0.3695], ["O", 0.6584, 0.3933, 0.3388], ["Mg", 0.8225, 0.1533, 0.867], ["Al", 0.4384, 0.7434, 0.523], ["Mg", 0.4913, 0.343, 0.373], ["Mg", 0.2793, 0.4091, 0.5711], ["Mg", 0.3398, 0.6273, 0.7533], ["O", 0.6256, 0.1161, 0.1538], ["Mg", 0.9123, 0.3928, 0.2442], ["Mg", 0.2574, 0.2855, 0.1827], ["Mg", 0.5118, 0.1162, 0.8625], ["Mg", 0.2525, 0.139, 0.7168], ["N", 0.5612, 0.4557, 0.7402], ["N", 0.1053, 0.1238, 0.0389], ["O", 0.2377, 0.9054, 0.7031], ["N", 0.8825, 0.7652, 0.4125], ["O", 0.4614, 0.8739, 0.5993], ["O", 0.2897, 0.7619, 0.4997], ["N", 0.8106, 0.4713, 0.8212], ["Al", 0.9521, 0.7513, 0.5609], ["Mg", 0.076, 0.5487, 0.7518], ["O", 0.8292, 0.5806, 0.0259], ["N", 0.4303, 0.3681, 0.2051], ["O", 0.9102, 0.2836, 0.9256], ["O", 0.8314, 0.0721, 0.709], ["Mg", 0.2613, 0.3858, 0.8428], ["N", 0.5601, 0.6775, 0.9204], ["Mg", 0.5887, 0.848, 0.9192], ["N", 0.0788, 0.0884, 0.7637], ["Mg", 0.3001, 0.9222, 0.5557], ["Al", 0.5451, 0.5204, 0.6001], ["Mg", 0.5956, 0.4358, 0.1699], ["O", 0.4199, 0.8828, 0.9794], ["Mg", 0.6368, 0.5782, 0.3645], ["Mg", 0.819, 0.523, 0.6107], ["N", 0.4949, 0.8684, 0.1954], ["O", 0.2886, 0.737, 0.8629], ["Al", 0.5314, 0.8841, 0.3487], ["O", 0.9114, 0.8034, 0.0696], ["O", 0.3726, 0.5097, 0.8873], ["N", 0.9057, 0.3681, 0.4199], ["O", 0.0615, 0.6574, 0.5025], ["O", 0.605, 0.6054, 0.1997], ["N", 0.3531, 0.6569, 0.1698], ["N", 0.529, 0.729, 0.3934], ["O", 0.1122, 0.756, 0.2929], ["Mg", 0.8249, 0.9015, 0.7027], ["O", 0.0016, 0.5451, 0.2812], ["Al", 0.4369, 0.1053, 0.5051], ["Al", 0.4887, 0.7098, 0.2295], ["Al", 0.003, 0.676, 0.359], ["Mg", 0.8327, 0.8865, 0.2975], ["O", 0.1802, 0.429, 0.2159], ["N", 0.1428, 0.3262, 0.4991], ["O", 0.9812, 0.4255, 0.0819], ["O", 0.8395, 0.6919, 0.6441], ["O", 0.2223, 0.8792, 0.14], ["Al", 0.8279, 0.8931, 0.9795], ["Mg", 0.6683, 0.6261, 0.0417], ["O", 0.4513, 0.1852, 0.3734], ["Al", 0.3513, 0.0896, 0.3107], ["O", 0.7204, 0.3478, 0.601], ["N", 0.2862, 0.0999, 0.5456], ["Al", 0.9548, 0.6659, 0.0151], ["O", 0.3452, 0.0828, 0.8483], ["O", 0.2564, 0.313, 0.0062], ["O", 0.0792, 0.8965, 0.8847], ["Al", 0.5711, 0.9587, 0.6565], ["Mg", 0.9467, 0.1071, 0.1203], ["O", 0.4518, 0.6355, 0.6245], ["O", 0.5694, 0.451, 0.9942], ["Al", 0.7572, 0.3324, 0.4503], ["O", 0.0993, 0.4103, 0.8448], ["O", 0.8922, 0.2289, 0.2155], ["Mg", 0.3265, 0.5096, 0.2614], ["O", 0.4927, 0.238, 0.9868], ["Mg", 0.2797, 0.144, 0.9886], ["Mg", 0.4038, 0.3964, 0.0245], ["Mg", 0.0744, 0.3041, 0.9824], ["Mg", 0.1375, 0.7449, 0.9183], ["Mg", 0.3964, 0.7031, 0.9869], ["Mg", 0.3384, 0.9068, 0.8342], ["N", 0.3473, 0.0828, 0.153], ["Mg", 0.8286, 0.6564, 0.8149], ["Mg", 0.6842, 0.0409, 0.4629], ["Al", 0.215, 0.7283, 0.1802], ["O", 0.2084, 0.1523, 0.318], ["O", 0.5698, 0.9682, 0.8047], ["Mg", 0.9515, 0.3625, 0.7777], ["Al", 0.0805, 0.5205, 0.1471], ["O", 0.2199, 0.563, 0.6556], ["O", 0.9969, 0.6589, 0.8655], ["O", 0.4635, 0.4087, 0.526], ["Mg", 0.0373, 0.8506, 0.1687], ["O", 0.7932, 0.824, 0.8514], ["Mg", 0.4822, 0.1948, 0.1478]]}, "structure_after_r2scan": {"lattice_angstrom": [[11.733, -0.028, 0.202], [-0.028, 11.679, -0.103], [0.202, -0.103, 11.515]], "sites_fractional": [["Mg", 0.7257, 0.2343, 0.21], ["O", 0.9709, 0.4777, 0.6501], ["Al", 0.6283, 0.9669, 0.1701], ["O", 0.6707, 0.5781, 0.515], ["O", 0.9312, 0.2593, 0.6513], ["O", 0.4139, 0.976, 0.3997], ["Al", 0.9725, 0.1161, 0.6533], ["O", 0.7245, 0.3457, 0.078], ["O", 0.7783, 0.1701, 0.4572], ["Al", 0.7003, 0.3901, 0.7558], ["Mg", 0.7297, 0.7482, 0.5241], ["O", 0.6951, 0.9057, 0.046], ["Al", 0.6255, 0.3103, 0.9612], ["Mg", 0.0171, 0.9346, 0.4393], ["Mg", 0.4859, 0.3106, 0.6703], ["Al", 0.2124, 0.6352, 0.522], ["Al", 0.9918, 0.3591, 0.5527], ["Mg", 0.1213, 0.4497, 0.3781], ["O", 0.0292, 0.1012, 0.4985], ["Mg", 0.7245, 0.1832, 0.6468], ["N", 0.6687, 0.2422, 0.8212], ["Al", 0.0969, 0.9322, 0.7294], ["Al", 0.0466, 0.046, 0.9151], ["Al", 0.8482, 0.4194, 0.9922], ["Al", 0.5245, 0.5366, 0.8705], ["N", 0.1004, 0.6615, 0.0805], ["N", 0.9955, 0.8841, 0.6193], ["Al", 0.3725, 0.93, 0.114], ["Mg", 0.1591, 0.0491, 0.1851], ["N", 0.9774, 0.9918, 0.2653], ["O", 0.3223, 0.3034, 0.707], ["Al", 0.1662, 0.1797, 0.4718], ["O", 0.7001, 0.9017, 0.5892], ["O", 0.2616, 0.5314, 0.4207], ["O", 0.8921, 0.0313, 0.9675], ["N", 0.6756, 0.9405, 0.3213], ["N", 0.5637, 0.1077, 0.5929], ["Mg", 0.925, 0.1431, 0.3661], ["O", 0.6651, 0.3575, 0.3303], ["Mg", 0.8178, 0.1524, 0.8678], ["Al", 0.437, 0.7433, 0.5251], ["Mg", 0.4942, 0.3402, 0.3702], ["Mg", 0.2796, 0.4057, 0.5702], ["Mg", 0.3399, 0.6228, 0.7524], ["O", 0.6277, 0.1165, 0.155], ["Mg", 0.9136, 0.3959, 0.2577], ["Mg", 0.2583, 0.2871, 0.1861], ["Mg", 0.5158, 0.119, 0.8577], ["Mg", 0.2549, 0.1326, 0.7137], ["N", 0.5635, 0.4589, 0.7382], ["N", 0.1034, 0.1247, 0.0393], ["O", 0.2403, 0.9228, 0.7008], ["N", 0.8852, 0.7655, 0.4141], ["O", 0.4625, 0.8741, 0.6012], ["O", 0.2891, 0.761, 0.5073], ["N", 0.8036, 0.4678, 0.8416], ["Al", 0.9548, 0.7461, 0.5634], ["Mg", 0.0777, 0.5435, 0.7564], ["O", 0.8307, 0.5771, 0.0474], ["N", 0.4295, 0.3699, 0.2065], ["O", 0.9082, 0.2789, 0.9325], ["O", 0.8341, 0.0712, 0.7105], ["Mg", 0.2605, 0.3838, 0.8443], ["N", 0.558, 0.6789, 0.9218], ["Mg", 0.5857, 0.849, 0.9223], ["N", 0.0769, 0.0909, 0.7629], ["Mg", 0.3037, 0.9255, 0.5489], ["Al", 0.5481, 0.5198, 0.5962], ["Mg", 0.591, 0.437, 0.1669], ["O", 0.4162, 0.8842, 0.9758], ["Mg", 0.6326, 0.6042, 0.3583], ["Mg", 0.829, 0.5181, 0.5681], ["N", 0.4951, 0.8717, 0.1912], ["O", 0.2864, 0.739, 0.8577], ["Al", 0.5289, 0.8849, 0.3465], ["O", 0.909, 0.8054, 0.0749], ["O", 0.3709, 0.5102, 0.8873], ["N", 0.8945, 0.3969, 0.4345], ["O", 0.0635, 0.6531, 0.5002], ["O", 0.6002, 0.6054, 0.1954], ["N", 0.3492, 0.6599, 0.1653], ["N", 0.5182, 0.7318, 0.3861], ["O", 0.1112, 0.7659, 0.2954], ["Mg", 0.8263, 0.9037, 0.706], ["O", 0.0068, 0.5464, 0.2835], ["Al", 0.4413, 0.1068, 0.5015], ["Al", 0.4828, 0.714, 0.2221], ["Al", 0.0059, 0.678, 0.3579], ["Mg", 0.8326, 0.8804, 0.2931], ["O", 0.1824, 0.4328, 0.2138], ["N", 0.1369, 0.3297, 0.499], ["O", 0.9811, 0.4209, 0.0889], ["O", 0.839, 0.6813, 0.638], ["O", 0.2203, 0.8807, 0.1369], ["Al", 0.8299, 0.8901, 0.9785], ["Mg", 0.6694, 0.6207, 0.0336], ["O", 0.4533, 0.1831, 0.367], ["Al", 0.3424, 0.0914, 0.3187], ["O", 0.7172, 0.3532, 0.5995], ["N", 0.2866, 0.1052, 0.533], ["Al", 0.9515, 0.6651, 0.0209], ["O", 0.3498, 0.0849, 0.845], ["O", 0.2576, 0.3112, 0.006], ["O", 0.0793, 0.8987, 0.8841], ["Al", 0.5716, 0.9592, 0.6575], ["Mg", 0.9439, 0.1095, 0.1218], ["O", 0.4533, 0.6337, 0.6222], ["O", 0.5661, 0.4521, 0.9922], ["Al", 0.7594, 0.3219, 0.4512], ["O", 0.0985, 0.4058, 0.8467], ["O", 0.8871, 0.2296, 0.2284], ["Mg", 0.3287, 0.5124, 0.2591], ["O", 0.495, 0.2372, 0.9898], ["Mg", 0.2811, 0.1433, 0.9885], ["Mg", 0.4041, 0.3935, 0.0244], ["Mg", 0.0719, 0.3002, 0.9837], ["Mg", 0.1346, 0.7471, 0.9171], ["Mg", 0.3922, 0.7051, 0.983], ["Mg", 0.3381, 0.9084, 0.8307], ["N", 0.3442, 0.0834, 0.156], ["Mg", 0.8349, 0.6463, 0.8071], ["Mg", 0.6885, 0.0325, 0.4665], ["Al", 0.2123, 0.7307, 0.1784], ["O", 0.2018, 0.1589, 0.3166], ["O", 0.5759, 0.9688, 0.8069], ["Mg", 0.9456, 0.3647, 0.7848], ["Al", 0.0819, 0.5193, 0.1456], ["O", 0.2191, 0.5612, 0.657], ["O", 0.9963, 0.6551, 0.8688], ["O", 0.4666, 0.4078, 0.5242], ["Mg", 0.0393, 0.8549, 0.1663], ["O", 0.8025, 0.8164, 0.8501], ["Mg", 0.4824, 0.192, 0.1533]]}, "run_times": ["r²SCAN and HSE06 on the channel's crystal in our DFT code (4 atoms): 11 s on 16 vCPUs (Intel Xeon).", "melt, quench and vibrations of the glass with PET-MAD, 6 runs (133 atoms): 1,603 to 4,838 s each on 4 vCPUs (AMD EPYC, Intel Xeon).", "r²SCAN relaxation of the glass in our DFT code, 6 runs (133 atoms): 153 to 515 s each on 16 vCPUs (Intel Xeon).", "levels of the glass in our DFT code, once with HSE06 and twice with dielectric-dependent PBE0, 6 runs (133 atoms): 308 to 2,222 s each on 16 vCPUs (Intel Xeon).", "melt and quench of the insulator on the channel with PET-MAD, 10 runs (319 atoms): 1,259 to 1,819 s each on 16 vCPUs (AMD EPYC, Intel Xeon).", "r²SCAN relaxation of the stack in our DFT code, 10 runs (409 atoms): 436 to 784 s each on 16 vCPUs (Intel Xeon)."]}